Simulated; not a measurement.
{"formula": "YbS", "space_group": "Fm-3m", "property": "the elastic constants, and the bulk, shear and Young's moduli", "method": {"name": "small strains, starting from the crystal as relaxed in rVV10", "program": "VASP 6.6.1", "run_in": "rVV10", "as_run": ["VASP strained the relaxed crystal, in rVV10."], "in_general": "The cell is strained slightly along each independent direction, its atoms are relaxed, and the elastic constants are read from the stresses, in the ground state's own method and magnetic order. The moduli are Hill's means for a dense polycrystal at 0 K. They say how a perfect crystal gives at first, and nothing of when it yields or breaks. Our DFT code, VASP or ABINIT gives the forces and stresses, and our own scripts fit the constants to them. Outside our DFT code they also relax the atoms, and they correct VASP's stress for its cutoff."}, "notes": ["VASP strained the relaxed crystal, in rVV10."], "structure": {"cell": {"a": 5.601}, "sites": [["Yb", "4a", 0, 0, 0], ["S", "4b", 0.5, 0.5, 0.5]], "relaxed_in": "rVV10", "starting_structure": "a measured one from the Crystallography Open Database"}, "values": {"bulk_modulus_in_GPa": 66, "shear_modulus_in_GPa": 50, "Young's_modulus_in_GPa": 120}, "notes_on_the_results": {"notes": ["Elastic constants in GPa (atoms relaxed under strains of about 2%): C₁₁ = 169, C₁₂ = 13.9, C₄₄ = 37.6.", "A polycrystal, by Hill's mean: bulk modulus 65.6 GPa, shear modulus 50.4 GPa, Young's modulus 120 GPa, Poisson's ratio 0.19."]}, "run_times": {"this_calculation": ["The learned potential PET-OMat, finite-difference Hessian to precondition DFT's relaxation, 2 runs (2 atoms): 1 s each on 4 vCPUs (AMD EPYC).", "VASP, rVV10 relaxation in a fixed cell for the elastic constants, 2 runs (2 atoms, 21×21×21 k-mesh, 1 step): 2.5 to 3.9 min each on 16 vCPUs (AMD EPYC).", "Together these used 1.7 vCPU-hours."]}}